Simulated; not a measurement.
{"formula": "TmSc2In3Se6", "space_group": "C2/m", "property": "effective masses", "method": {"name": "r²SCAN+rVV10 without spin–orbit coupling or phonons, as the bare bands' conductivity masses, averaged over each edge's carriers at 300 K", "program": "Our DFT code and BoltzTraP2 26.3.1", "known_error": "We have no test with 4f electrons in the core, and in our tests against HSE06 with spin–orbit coupling, r²SCAN's mean masses were 8% off for the electrons of 12 semiconductors and 13% off for the holes of nine, which were mostly too light."}, "notes": ["A carrier's mass is the harmonic mean over directions.", "The distance to the next band is the least at one k-point, among the states within 0.1 eV of the edge.", "Spin–orbit coupling on its heavy atoms can change the masses markedly.", "Real 4f levels, which are left out, can lie within the gap, and then take the place of a band edge.", "Coordinates of k are in the reciprocal axes of the conventional cell.", "The remaining notes are on the crystal's structure and ground state.", "Tm is calculated as trivalent, with its 4f electrons held in the core, so their moment and levels are left out. Its PAW file is pslibrary's, regenerated with an added f projector that was set by agreement with VASP.", "Tm's empty 4f level may really lie below the conduction band, and narrow the gap."], "caution": "Some of these results are doubtful; see the notes after them.", "values": {"electron_mass_mₑ": 1.0, "electron_masses_by_direction_mₑ": {"along b": 0.72, "at 2° from a": 0.73, "at 2° from the normal to the ab plane": 5.6}, "electron_density_of_states_mass_mₑ": 2.8, "effective_density_of_conduction_states_at_300_K_per_cm3": 1.2e+20, "conduction_bottom_at": "zone-boundary point k = (0, 1, 0.5)", "distance_to_the_next_conduction_band_eV": 0.01, "hole_mass_mₑ": 0.22, "hole_masses_by_direction_mₑ": {"normal to the ab plane": 0.11, "along a": 0.41, "along b": 0.42}, "hole_density_of_states_mass_mₑ": 0.26, "effective_density_of_valence_states_at_300_K_per_cm3": 3.4e+18, "valence_top_at": "zone-boundary point k = (0, 0, 0.5)", "distance_to_the_next_valence_band_eV": 1.52}, "structure": {"cell": {"a": 6.836, "b": 11.828, "c": 7.964, "beta": 106.58}, "sites": [["Tm", "2a", 0, 0, 0], ["Sc", "4g", 0, 0.3332, 0], ["In", "2d", 0, 0.5, 0.5], ["In", "4h", 0, 0.1636, 0.5], ["Se", "4i", 0.2757, 0, 0.7998], ["Se", "8j", 0.2388, 0.1712, 0.2036]], "relaxed_in": "r²SCAN+rVV10", "starting_structure": "a calculated one from the Alexandria database"}, "ground_state": {"method": "r²SCAN+rVV10", "program": "our DFT code", "energy_above_hull_meV_per_atom": 39, "magnetic_order_without_4f_moments": "none"}, "notes_on_the_results": {"notes": ["HSE06 puts the conduction bottom at zone-boundary point k = (0, 1, 0), so the electrons' masses may differ from these.", "The remaining notes are on the crystal's structure and ground state.", "In r²SCAN+rVV10, a gap as narrow as this crystal's is often half the real one, or less."]}, "run_times": {"this_property": ["Our DFT code, r²SCAN+rVV10 single point with band energies, 6 runs (12 atoms, 84 k-points): from 7 s (bands at 55 k-points) to 23 s (bands at 279 k-points) on 16 vCPUs (AMD EPYC), summing to 99 s.", "BoltzTraP2, band interpolation and Boltzmann transport (12 atoms, 6 bands, 634 irreducible k-points): 27 s on 4 vCPUs (AMD EPYC).", "Together these used 28 vCPU-minutes."]}}